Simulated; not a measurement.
{"formula": "SrSn3S4", "space_group": "Pm", "property": "point defect", "of": {"defect": "Li on Sr's site"}, "method": {"name": "DD-RSH-CAM supercell at one k-point, with the atoms held where r²SCAN+rVV10 left them after a search in PBEsol, and corrected for its size", "program": "VASP 6.6.1, with our DFT code for the band gap and the permittivities, and pydefect 0.10.1 for the correction", "known_error": "Four deep acceptors' levels were 0.4 to 1.2 eV deeper than measured."}, "notes": ["Charges from +1 to −1 were calculated, in a supercell of 48 atoms whose images lie 9.6 Å apart. There, at one mean-value k-point, away from Γ, VASP relaxed ten defect structures with PBEsol, and then, with r²SCAN+rVV10, the best at each charge that the defect held. A relaxation stops, often at its first step in the second functional, once it is predicted to gain under 4 meV more in the first or 8 meV in the second, and that gain is counted. One that runs out of steps may have up to 50 meV left. The size correction (after Kumagai and Oba) uses a static permittivity of 20 to 37 by axis.", "Only the nearest neighbours are listed, so longer bonds may be left out.", "A shallow level's depth isn't the hybrid's own, since the model takes its mass and permittivity from the study in r²SCAN."], "caution": "Some of these results are doubtful; see the notes after them.", "structure": {"cell": {"a": 4.332, "b": 4.044, "c": 11.374, "beta": 92.04}, "sites": [["Sr", "1a", 0, 0, 0], ["Sn", "1a", 0.2075, 0, 0.5103], ["Sn", "1b", 0.5227, 0.5, 0.7302], ["Sn", "1b", 0.7185, 0.5, 0.2417], ["S", "1a", 0.3308, 0, 0.2518], ["S", "1a", 0.9171, 0, 0.7372], ["S", "1b", 0.4901, 0.5, 0.956], ["S", "1b", 0.8238, 0.5, 0.4628]], "relaxed_in": "r²SCAN+rVV10", "starting_structure": "a calculated one from the Open Quantum Materials Database"}, "values": {"host_band_gap_eV": 1.03, "stable_charges": [0, -1], "transition_levels": [{"charges": "0/-1", "above_valence_band_eV": 0.0, "below_conduction_band_eV": 1.03, "kind": "shallow acceptor"}]}, "ground_state": {"method": "r²SCAN+rVV10", "program": "our DFT code", "energy_above_hull_meV_per_atom": 32, "magnetic_order": "none"}, "notes_on_the_results": {"notes": ["VASP then ran DD-RSH-CAM on two of the defect's structures and on the perfect cell, with the atoms held. Those are the states that were stable in r²SCAN or might become so, and the hybrid hasn't tested any other charge. The valence-band top is the perfect cell's highest level, moved by r²SCAN's step from its k-point to the true top, and the gap of 1.0 eV is DD-RSH-CAM's by our DFT code. These values leave out spin–orbit coupling, which narrows the ground state's gap by 0.05 eV. DD-RSH-CAM's share of exact exchange falls from 100% at short range to 9% at long range, which is the inverse of the crystal's electronic permittivity, and is half way between at 0.4 Å.", "As the Fermi level rises through the gap, the defect's charge goes from 0 to −1. (0/−1) is shallow: no deeper state of its hole was found, and a hydrogen-like model with a calculated band mass of 0.32 free-electron masses binds it by under 0.01 eV. No positive state was found to be stable in the gap.", "Counting from the valence-band top, the study from r²SCAN+rVV10's energies, in HSE06's gap of 1.1 eV, has (0/−1) shallow, under 0.01 eV from the valence-band top by a hydrogen-like model.", "At a charge of −1, it has 3 S at 2.54 Å, where Sr had 6 S at 2.99 to 3.16 Å (of which 3 S are now 3.39 to 3.50 Å away), and lies 0.8 Å off the site.", "In DD-RSH-CAM some of the charge is in a band at a charge of 0, so that state is left out.", "These further numbers aren't settled. A state at a charge of 0 isn't counted, since some of the charge is in a band. If it is counted, then by DD-RSH-CAM's own states, at 0 and −1, (0/−1) lies 0.10 eV inside the valence band. The energy of so spread a hole depends on the cell. At its one k-point, the perfect crystal's highest filled level lies 0.43 eV below the valence-band top, and the hole gains up to 0.16 eV by exchange with itself.", "The remaining notes are on the crystal's structure and ground state.", "At its size, the gap in r²SCAN+rVV10 is typically 20 to 40% too narrow, by our tests, and can be under half the real one."]}, "run_times": {"this_property": ["Our DFT code, r²SCAN DFPT permittivity and Born charges with their ground state (8 atoms, 120 k-points, 360-point k-mesh for the density and further k-points of its own for the field's response): 6 s on one H100 GPU.", "Our DFT code, RPA@r²SCAN dielectric matrix at one q-point with its ground state (8 atoms, 4 k-points, 831 empty bands, 150 eV screening cutoff): 23 s on 16 vCPUs (AMD EPYC).", "Our DFT code, DD-RSH-CAM single point (8 atoms, 105 k-points): 2.9 min on 16 vCPUs (AMD EPYC).", "Our DFT code, DD-RSH-CAM's screened stand-in single point with band energies (8 atoms, 105 k-points, bands at 7 k-points): 4.7 min on 16 vCPUs (AMD EPYC).", "Our DFT code, r²SCAN single point (8 atoms, 50 k-points): 10 s on 4 vCPUs (Intel Xeon Platinum 8259CL).", "Our DFT code, r²SCAN single point (8 atoms, 196 k-points): 3 s on one H100 GPU.", "Our DFT code, r²SCAN single point with band energies, 4 runs (8 atoms, 50 k-points): from 8 s (bands at 19 k-points) to 20 s (bands at 27 k-points) on 4 vCPUs, summing to 49 s.", "Our DFT code, r²SCAN single point with band energies (8 atoms, 50 k-points, bands at 41 k-points): 3 s on one H100 GPU.", "Our DFT code, HSE06 single point with band energies (8 atoms, 105 k-points, bands at 7 k-points): 3.3 min on 16 vCPUs (AMD EPYC).", "Our DFT code, r²SCAN single point with band energies (8 atoms, 96 k-points, bands at 4 k-points): 11 s on 4 vCPUs (AMD EPYC).", "Our DFT code, r²SCAN DFPT Γ-point phonons, permittivity and Born charges with their ground state (8 atoms, 120 k-points, 360-point k-mesh for the density and further k-points of its own for the field's response): 2.1 min on 16 vCPUs (AMD EPYC).", "pydefect, finite-size charge corrections, 11 runs: 2 to 3 s each on 4 vCPUs, summing to 24 s.", "Its runs, timed or not, include those on the perfect crystal, and the semilocal search for the defect's structures."]}}